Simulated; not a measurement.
{"formula": "Ba2Zn3In", "space_group": "Fmmm", "property": "orbital make-up of the electronic states", "method": {"name": "r²SCAN, with Löwdin's projections of the states", "program": "our DFT code", "known_error": "In our tests on 61 crystals, our DFT code and VASP agreed within 0.05 eV on a centre and 1 point on a share nine times in ten, but another choice of orbitals often changes a share by 10 to 60% of itself, and typically moves a centre by 0.1 eV, or by 0.3 for an early metal's d and 0.7 for a metal's p."}, "notes": ["Our DFT code projects the states on free atoms' orbitals, made orthogonal by Löwdin's method, and our own script averages over energy, so counts and shares are approximate.", "A shell's centre is the mean energy of the middle 80% of its filled states, over all its element's atoms, and its marks are the means around their 10% and 90% points. Its count includes its share of the bonds, so a formally empty shell has one too.", "In our tests against measurement (in arXiv:1505.05245 and arXiv:2007.11150), r²SCAN put the d states of Zn and Cd 1.6 to 3.2 eV too high.", "Energies are from the Fermi level, and states are counted down to −17 eV. A shell may have gaps between its marks, so its centre is a mean and needn't be a level. Weight in a distant band can pull a mark far out, and the centre too.", "Densities of states are of both spins, and are converged to about 5%, except beside narrow peaks and in dips. Those at the Fermi level are averaged over about 0.1 eV, so beside a steep edge they take in its tail.", "The rest of the states lies in shells that aren't named, such as most elements' outer s, or in no orbital, as between the atoms. Most metals' empty p shells aren't projected on, so their neighbours' counts and shares take in part of that weight.", "The empty d shell of Ba is projected on for the shares, and not for the counts.", "The d shell of Ba is wide enough to take in part of the neighbours' states, so its weight at the Fermi level can be too high.", "These states are calculated without spin–orbit coupling, which would split Ba 5p and In 5p."], "caution": "The crystal's structure or ground state is in some doubt; see the notes after the results.", "structure": {"cell": {"a": 9.4, "b": 9.413, "c": 16.496}, "sites": [["Ba", "8f", 0.25, 0.25, 0.25], ["Ba", "8g", 0.2349, 0, 0], ["Zn", "8i", 0, 0, 0.1648], ["Zn", "16m", 0, 0.2486, 0.0809], ["In", "8i", 0, 0, 0.337]], "relaxed_in": "r²SCAN", "starting_structure": "a calculated one from the Alexandria database"}, "values": {"filled_shells": {"Ba 5p": {"electrons_per_atom": 6.0, "centre_eV": -13.94, "lower_mark_eV": -14.1, "upper_mark_eV": -13.8}, "Zn 3d": {"electrons_per_atom": 10.0, "centre_eV": -7.34, "lower_mark_eV": -7.6, "upper_mark_eV": -7.1}, "In 5s": {"electrons_per_atom": 1.7, "centre_eV": -5.18, "lower_mark_eV": -7.2, "upper_mark_eV": -2.2}, "In 5p": {"electrons_per_atom": 3.5, "centre_eV": -1.39, "lower_mark_eV": -5.3, "upper_mark_eV": -0.2}}, "states_at_the_fermi_level_per_eV_per_atom": 0.89, "mean_states_per_eV_per_atom_in_ranges_from_the_fermi_level": {"−1.5 to 0 eV": 0.58, "−0.3 to 0 eV": 0.78, "0 to 0.3 eV": 0.76, "0 to 1.5 eV": 0.68}, "shares_at_the_fermi_level_percent": {"Ba 5d": 41, "In 5p": 27, "In 5s": 1, "the rest": 31}, "states_at_the_fermi_level_per_eV_per_atom_of_its_element": {"Ba 5d": 1.08, "Zn 3d": 0.008, "In 5s": 0.039, "In 5p": 1.44}}, "ground_state": {"method": "r²SCAN", "program": "our DFT code", "energy_above_hull_meV_per_atom": 72, "magnetic_order": "none"}, "notes_on_the_results": {"notes": ["Within 1.5 eV of the Fermi level the density of states, per eV and atom and averaged over about 0.1 eV, is highest (1.14) at +0.50 eV. It stays above half of that from −0.97 to +0.83 eV. Within 1.5 eV of the Fermi level it is lowest (0.24) at the lower end of that range.", "The remaining notes are on the crystal's structure and ground state.", "Another structure of this formula, one from Alexandria in space group Cm, lies 9 meV per atom below the crystal."]}, "run_times": {"this_property": ["Our DFT code, r²SCAN single point with density of states, 2 runs (12 atoms, 6×6×6 k-mesh, 11×11×11 k-mesh for the density of states): 36 to 40 s each on 16 vCPUs (AMD EPYC).", "Of these, the runs added for the analysis of the shells (methods run: r²SCAN) used 11 vCPU-minutes.", "Of these, the runs added for the analysis of the Fermi level (methods run: r²SCAN) used 9.6 vCPU-minutes.", "A calculation may also rest on runs that weren't added for it."]}}